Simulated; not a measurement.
{"formula": "AgInSeS", "space_group": "I2_12_12_1", "property": "piezoelectric response", "method": {"name": "r²SCAN+rVV10, from the Berry phases and stresses of strained cells, the Born charges and the vibrations at Γ, at 0 K, with the response to a field in r²SCAN", "program": "dft", "known_error": "In our tests of r²SCAN on three crystals like wurtzite, d₃₃ was 2 to 20% from the measured one, and a soft crystal's coefficients, or those whose electrons' and atoms' parts largely cancel, can be much further off."}, "notes": ["The coefficients are the independent ones of one domain, in Voigt's notation, with x along a and y in the plane of a and b. e is for a held strain, and d for a free crystal.", "The remaining notes are on the crystal's structure and ground state.", "r²SCAN+rVV10 puts Cu's and Ag's filled d levels too high, so such a compound's gap is typically 0.6 to 1.1 eV too narrow, and can close."], "caution": "Some of these results are doubtful; see the notes after them.", "values": {"largest_longitudinal_e_C_per_m2": null, "largest_longitudinal_d_pC_per_N": null, "largest_shear_d_pC_per_N": null, "size_of_hydrostatic_d_pC_per_N": null, "largest_longitudinal_g_mV_m_per_N": null, "largest_thickness_coupling_k2_percent": null, "largest_shear_thickness_coupling_k2_percent": null, "largest_clamped_film_e31f_C_per_m2": null, "largest_harvesting_figure_GPa": null, "e_C_per_m2": null, "d_pC_per_N": null}, "structure": {"cell": {"a": 5.875, "b": 6.081, "c": 11.544}, "sites": [["Ag", "4c", 0, 0.25, 0.1054], ["In", "4c", 0, 0.25, 0.6253], ["Se", "4a", 0.757, 0, 0.25], ["S", "4b", 0.25, 0.9792, 0]], "relaxed_in": "r²SCAN+rVV10", "starting_structure": "a calculated one from the Materials Project"}, "ground_state": {"method": "r²SCAN+rVV10", "program": "dft", "energy_above_hull_meV_per_atom": 5, "magnetic_order": "none"}, "notes_on_the_results": {"notes": ["No reliable coefficients were found. With the atoms free, the lowest eigenvalue of the elastic constants, which counts a shear's constant twice, is −83.2 GPa. That rests on the vibration at 4 cm⁻¹, a small error in which would change it greatly, so the calculation can't tell whether the crystal is mechanically stable. The lowest eigenvalue belongs to the strain ε₅, with x along a and y in the plane of a and b. What the strained cells gave in r²SCAN+rVV10 follows. Those numbers are for a cell that is held in this shape, and don't count as results. Elastic constants, with the atoms free and no field: C₁₁ = 61.5, C₁₂ = 53.3, C₁₃ = 49.9, C₂₂ = 74.2, C₂₃ = 54.8, C₃₃ = 66.3, C₄₄ = 19.0, C₅₅ = −41.6 and C₆₆ = 21.2 GPa. Piezoelectric stress coefficients, with x along a and y in the plane of a and b: e₁₄ = 0.28, e₂₅ = 2.80 and e₃₆ = 0.25 C/m².", "The lowest vibration at Γ, at 4 cm⁻¹, is too near zero to tell whether the crystal would distort."]}, "run_times": {"this_property": ["r²SCAN+rVV10 finite-difference Γ-point phonons with their ground state, 2 runs (8 atoms): 1.8 min (200 k-points) and 7.2 min (720 k-points) on 16 vCPUs (AMD EPYC).", "r²SCAN DFPT permittivity and Born charges with their ground state (8 atoms, 200 k-points, further k-points of its own for the field's response): 53 s on 16 vCPUs (AMD EPYC).", "r²SCAN+rVV10 single point with Berry-phase polarisation, 7 runs (8 atoms, 8×8×8 k-mesh): 51 to 63 s each on 16 vCPUs (AMD EPYC), summing to 6.7 min.", "Together these used 4.4 vCPU-hours."]}}